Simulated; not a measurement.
{"formula": "V2O5", "space_group": "P2_1/m", "property": "band gap", "method": {"name": "HSE06, without phonons or spin–orbit coupling, but for the values that name the coupling", "program": "dft", "known_error": "In our tests on 25 oxides of early transition metals to which it gave 2 to 4 eV, HSE06 missed the measured gap, mostly an edge of absorption, by 0.4 eV on average, and was usually too wide."}, "notes": ["HSE06's band edges were sought on its k-mesh, at points where the ground state's bands lie at or near their edges, and where its own levels pointed to a narrower gap. So a place that symmetry doesn't fix is usually taken from those bands, and is only rough.", "Coordinates of k are in the reciprocal axes of the conventional cell.", "The remaining notes are on the crystal's structure and ground state.", "The measured crystal that matches it was made under high pressure, and may be only metastable at normal pressure.", "A real form can lie above another if it is made at high pressure or temperature. DFT can also misrank two forms, as r²SCAN puts rutile above anatase, and hcp Co above bcc."], "values": {"band_gap_eV": 2.89, "gap_type": "indirect", "valence_top_at": "near k = (0.5, 0.46, −0.5)", "conduction_bottom_at": "zone-boundary point k = (0, 0, 0.5)", "least_direct_gap_eV": 3.21, "least_direct_gap_at": "near k = (0.1, 0, 0.21)", "band_gap_with_spin_orbit_eV": 2.89}, "measured": ["Measured on V2O5 (Pmmn): band gap 2.17 eV (n-type, bulk oxide).", "Measured on V2O5 (Pmmn): band gap 2.2 eV.", "Measured on V2O5 (Pmmn): band gap 2.06 eV (powder, diffuse reflectance).", "Measured on V2O5 (Pmmn): smallest direct gap 2.3 eV (powder, diffuse reflectance)."], "structure": {"cell": {"a": 6.261, "b": 3.537, "c": 7.043, "beta": 90.46}, "sites": [["V", "2e", 0.1954, 0.25, 0.4002], ["V", "2e", 0.742, 0.25, 0.2181], ["O", "2e", 0.0369, 0.25, 0.1983], ["O", "2e", 0.261, 0.25, 0.6958], ["O", "2e", 0.4397, 0.25, 0.3242], ["O", "2e", 0.6765, 0.25, 0.0038], ["O", "2e", 0.8542, 0.25, 0.5325]], "relaxed_in": "r²SCAN+rVV10", "starting_structure": "a measured one from the Crystallography Open Database"}, "ground_state": {"method": "r²SCAN+rVV10", "program": "dft", "energy_above_hull_meV_per_atom": 10, "band_gap_eV": 1.8, "magnetic_order": "none"}, "notes_on_the_results": {"notes": ["Spin–orbit coupling doesn't change the gap in r²SCAN on this structure, and so is taken not to change HSE06's.", "The remaining notes are on the crystal's structure and ground state.", "The crystal lies 10 meV per atom above another structure of this formula, one from our own calculations in space group P4/nmm."]}, "run_times": {"this_property": ["HSE06 single point with band energies (14 atoms, 72 k-points, bands at 6 k-points): 69 s on 16 vCPUs (AMD EPYC).", "r²SCAN single point, 2 runs (14 atoms): 9 s (60 k-points) and 27 s (252 k-points) on 4 vCPUs (Intel Xeon).", "r²SCAN single point with band energies (14 atoms, 60 k-points, bands at 137 k-points): 8 s on 16 vCPUs (Intel Xeon).", "r²SCAN single point with band energies, 3 runs (14 atoms, 60 k-points): from 4 s (bands at 10 k-points) to 27 s (bands at 39 k-points) on 4 vCPUs, summing to 40 s.", "r²SCAN+SOC single point with band energies (14 atoms, 60 k-points, with a search for the band edges): 4.3 min on 16 vCPUs (AMD EPYC).", "Together these used 94 vCPU-minutes.", "Of these, the runs added for a study of the band edges with spin–orbit coupling used 76 vCPU-minutes."]}}